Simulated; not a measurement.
{"formula": "V5Zn2Ga2", "space_group": "C2/m", "property": "Bader charges", "method": {"name": "r²SCAN, with Bader's analysis of the density", "program": "our DFT code", "known_error": "In our tests on over 100 crystals, our DFT code's and VASP's mean charges of an element differed by 0.01 e in the median, and by about 0.3 e at most, in perchlorates, where our DFT code's match a calculation with all the electrons."}, "notes": ["Sites are numbered by element in the order of the structure's list, and are given only where an element's atoms differ by 0.05 e or more.", "A Bader charge is not an oxidation state: in a salt it's usually smaller, and in an alloy it also counts how the atoms share the space.", "Our own script averages the atoms' charges, and gives any maximum of the density on a bond between two like atoms of a non-metal or metalloid to those atoms.", "Electrons between the atoms, as in an electride, count as an atom's unless the density has a maximum there.", "The remaining notes are on the crystal's structure and ground state.", "r²SCAN can give a metal moments that are too large, or that the real one lacks, and can choose the wrong order."], "structure": {"cell": {"a": 12.674, "b": 4.149, "c": 5.218, "beta": 112.21}, "sites": [["V", "2a", 0, 0, 0], ["V", "4i", 0.1117, 0, 0.6522], ["V", "4i", 0.4327, 0, 0.6479], ["Zn", "4i", 0.2182, 0, 0.3032], ["Ga", "4i", 0.3566, 0, 0.0415]], "relaxed_in": "r²SCAN", "starting_structure": "a calculated one from the Alexandria database"}, "values": {"mean_charges_e": {"V": 0.46, "Zn": -0.4, "Ga": -0.74}, "charges_of_unlike_sites_e": {"V1": 0.54, "V2": 0.43, "V3": 0.44}, "mean_basin_volumes_Å3": {"V": 12.5, "Zn": 15.2, "Ga": 17.1}}, "ground_state": {"method": "r²SCAN", "program": "our DFT code", "energy_above_hull_meV_per_atom": 91, "magnetic_order": "antiferromagnetic"}, "run_times": {"this_property": ["Our DFT code, r²SCAN single point with Bader charges (18 atoms, 384 k-points, spin-polarised): 1.9 min on 16 vCPUs (Intel Xeon)."]}}